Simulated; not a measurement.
{"formula": "SrMg2BiSb", "space_group": "P3m1", "property": "Seebeck coefficient against doping and temperature", "of": {"carriers": "electrons"}, "method": {"name": "Boltzmann equation at a constant relaxation time, on HSE06's bands with spin–orbit coupling, as our own script fitted them to its levels and r²SCAN's", "program": "The DFT code and BoltzTraP2 26.3.1", "known_error": "In our tests on 16 doped crystals with gaps under 1 eV in r²SCAN, it missed 66 measured coefficients by 20 μV/K in the median, and nine in ten by under 70."}, "notes": ["BoltzTraP2 interpolated the bands from 487 k-points that symmetry leaves distinct, and misses further points near the edges by about 1 meV.", "Each mass is that of one parabolic band with as many electrons and the same conductivity or Seebeck coefficient. Those are of the electrons alone, and count the undoped crystal's own among them.", "The values without an axis are for grains of all orientations side by side.", "While one sign of carrier conducts, the coefficient depends on how the relaxation time changes with energy, and not on its length. The second set of values has scattering in proportion to the density of states, which in doped crystals missed measurements by more, nearly always falling short, and sometimes had the wrong sign.", "The highest power factor is sought among the dopings of 10¹⁷ to 10²¹ per cm³ that give the coefficient the carriers' own sign, and leave the Fermi level within 0.5 eV of the gap.", "Doping only moves the Fermi level in the static crystal's bands, which is crude at 10²¹ per cm³. Phonon drag and polarons are left out, and whether the crystal can be so doped or so heated isn't calculated.", "The remaining notes are on the crystal's structure and ground state.", "Without spin–orbit coupling, the gap in r²SCAN+rVV10 of a compound of Pb, Bi or Po can be far wider than the real one, as it is in PbTe and Bi₂Te₃.", "With spin–orbit coupling a gap in r²SCAN+rVV10 is usually too narrow, so it needn't be nearer the real one than the gap without."], "caution": "Some of these results are doubtful; see the notes after them.", "structure": {"cell": {"a": 4.753, "c": 7.875}, "sites": [["Sr", "1a", 0, 0, 0], ["Mg", "1b", "1/3", "2/3", 0.3668], ["Mg", "1c", "2/3", "1/3", 0.6203], ["Bi", "1b", "1/3", "2/3", 0.743], ["Sb", "1c", "2/3", "1/3", 0.2532]], "relaxed_in": "r²SCAN+rVV10", "starting_structure": "a calculated one from the Open Quantum Materials Database"}, "values": {"net_doping_per_cm3": [1e+18, 1e+19, 1e+20, 1e+21], "seebeck_coefficient_microvolt_per_K": {"300 K": [-507, -311, -135, -33], "600 K": [-599, -402, -212, -64], "900 K": [-557, -452, -259, -92]}, "seebeck_coefficient_with_scattering_by_density_of_states_microvolt_per_K": {"300 K": [-452, -258, -94, -16], "600 K": [-545, -349, -164, -35], "900 K": [-308, -397, -210, -56]}, "seebeck_coefficient_by_axis_microvolt_per_K": {"a": {"300 K": [-507, -312, -136, -32], "600 K": [-599, -402, -211, -63], "900 K": [-573, -452, -258, -92]}, "c": {"300 K": [-498, -302, -130, -45], "600 K": [-602, -405, -219, -71], "900 K": [-390, -458, -269, -92]}}, "conductivity_over_relaxation_time_1e18_per_ohm_m_s": {"300 K": [0.09, 0.9, 8.8, 75], "600 K": [0.086, 0.86, 8.5, 73], "900 K": [0.094, 0.82, 8.0, 70]}, "conductivity_over_relaxation_time_by_axis_1e18_per_ohm_m_s": {"a": {"300 K": [0.12, 1.2, 12, 100], "600 K": [0.12, 1.2, 12, 99], "900 K": [0.13, 1.1, 11, 95]}, "c": {"300 K": [0.021, 0.21, 1.9, 20], "600 K": [0.019, 0.19, 1.9, 20], "900 K": [0.025, 0.19, 1.9, 18]}}, "undoped_seebeck_coefficient_microvolt_per_K": {"600 K": -104, "900 K": -105}, "undoped_seebeck_coefficient_with_scattering_by_density_of_states_microvolt_per_K": {"600 K": 489, "900 K": 288}, "undoped_seebeck_coefficient_by_axis_microvolt_per_K": {"a": {"600 K": -193, "900 K": -184}, "c": {"600 K": 409, "900 K": 303}}, "undoped_conductivity_over_relaxation_time_1e18_per_ohm_m_s": {"600 K": 0.0015, "900 K": 0.046}, "undoped_conductivity_over_relaxation_time_by_axis_1e18_per_ohm_m_s": {"a": {"600 K": 0.0019, "900 K": 0.057}, "c": {"600 K": 0.00066, "900 K": 0.022}}, "undoped_carriers_of_each_sign_per_cm3": {"600 K": 9000000000000000.0, "900 K": 3e+17}, "fermi_level_above_the_conduction_band_bottom_eV": {"300 K": [-0.09, -0.02, 0.06, 0.29], "600 K": [-0.23, -0.11, 0.03, 0.29], "900 K": [-0.39, -0.22, -0.02, 0.27]}, "conductivity_mass_in_electron_masses": {"300 K": [0.31, 0.31, 0.32, 0.38], "600 K": [0.33, 0.33, 0.33, 0.39], "900 K": [0.35, 0.35, 0.35, 0.4]}, "seebeck_mass_in_electron_masses": {"300 K": [1.1, 1.1, 1.1, 1.1], "600 K": [1.1, 1.1, 1.1, 1.1], "900 K": [1.1, 1.1, 1.1, 1.1]}, "highest_power_factor_over_relaxation_time_1e10_W_per_m_K2_s": {"300 K": 16, "600 K": 43, "900 K": 70}, "doping_at_that_power_factor_per_cm3": {"300 K": 1e+20, "600 K": 3e+20, "900 K": 4e+20}, "seebeck_coefficient_at_that_power_factor_microvolt_per_K": {"300 K": -126, "600 K": -141, "900 K": -152}, "gap_of_these_bands_eV": 0.86}, "ground_state": {"method": "r²SCAN+rVV10", "program": "dft", "energy_above_hull_meV_per_atom": 2, "magnetic_order": "none"}, "notes_on_the_results": {"notes": ["The bands are r²SCAN's, corrected by a fit to HSE06's own levels at 50 k-points. Near the edges the fit misses a point that is left out of it by about 2 meV, on average.", "The bands have a gap of 0.86 eV, against a gap of 0.77 eV in r²SCAN with spin–orbit coupling.", "Within 0.3 eV of their bottom, the conduction bands have minima at M (3 valleys) and at Γ (one valley, 0.25 eV higher). Valleys with a barrier of under 15 meV between them count as one.", "The undoped crystal's own electrons and holes change the coefficient by 10 μV/K or more up to 10¹⁸ per cm³ at 900 K, and the second set's often at heavier doping and lower temperature too. Those values hang on the gap, and on giving electrons and holes the same relaxation time.", "The undoped values hang on the gap, and the coefficient above all on the assumption that electrons and holes have the same relaxation time. At 600 and 900 K the two sets disagree even in its sign, so the bands alone don't settle it. At 600 K they hold only for a perfect crystal, since a real one's defects can outnumber so few carriers. At 300 K the gap is too wide for the sums to give them."]}, "run_times": {"this_property": ["r²SCAN single point, 2 runs (5 atoms): 7 s (75 k-points) and 11 s (288 k-points) on 4 vCPUs (AMD EPYC).", "r²SCAN single point with band energies, 2 runs (5 atoms, 75 k-points): 10 s (bands at 25 k-points) and 15 s (bands at 68 k-points) on 4 vCPUs (AMD EPYC).", "r²SCAN+SOC single point with band energies, 4 runs (5 atoms, 75 k-points): from 8 s (bands at 38 k-points) to 24 s (bands at 153 k-points) on 16 vCPUs (AMD EPYC), summing to 75 s.", "r²SCAN+SOC single point with band energies, 3 runs (5 atoms, 75 k-points): from 12 s (bands at 4 k-points) to 17 s (bands at 18 k-points) on 4 vCPUs (AMD EPYC), summing to 42 s.", "Gaussian-process model of a hybrid's correction to the bands, 3 runs: 2 s each on 4 vCPUs (AMD EPYC), summing to 6 s.", "HSE06+SOC single point with band energies, 2 runs (5 atoms, 48 k-points, light settings): 2.2 min (bands at 18 k-points) and 2.6 min (bands at 23 k-points) on 16 vCPUs (AMD EPYC).", "BoltzTraP2, band interpolation and Boltzmann transport (5 atoms, 8 bands, 487 irreducible k-points): 28 s on 4 vCPUs (AMD EPYC).", "BoltzTraP2, band interpolation and search for valleys (5 atoms, 8 bands, 487 irreducible k-points): 24 s on 4 vCPUs (AMD EPYC).", "Together these used 1.8 vCPU-hours."]}}